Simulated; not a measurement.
{"formula": "SiC", "space_group": "F-43m", "property": "point defect", "of": {"defect": "interstitial H"}, "method": {"name": "HSE06 supercell at one k-point, with the atoms relaxed from where r²SCAN left them after a search in PBEsol, and corrected for its size, with r²SCAN's changes of energy in a larger supercell of 144 atoms", "program": "VASP 6.6.1, with our DFT code for the band gap and the permittivities, and pydefect 0.10.1 for the correction", "known_error": "Hydrogen's levels were 0.09 eV from measured ones on average in eight semiconductors; those tests had no larger supercell and no relaxation in the hybrid."}, "notes": ["Charges from +1 to −1 were calculated, in a supercell of 72 atoms whose images lie 9.7 Å apart. There, at one mean-value k-point, away from Γ, VASP relaxed eleven defect structures with PBEsol, and then, with r²SCAN, the best at each charge that the defect held. A relaxation stops, often at its first step in the second functional, once it is predicted to gain under 4 meV more in the first or 8 meV in the second, and that gain is counted. One that runs out of steps may have up to 50 meV left. The size correction (after Kumagai and Oba) uses a static permittivity of 9.8.", "Only the nearest neighbours are listed, so longer bonds may be left out.", "The remaining notes are on the crystal's structure and ground state.", "The gap in r²SCAN is typically 20 to 30% too narrow, by our tests."], "caution": "The crystal's structure or ground state is in some doubt; see the notes after the results.", "structure": {"cell": {"a": 4.356}, "sites": [["Si", "4a", 0, 0, 0], ["C", "4c", 0.25, 0.25, 0.25]], "relaxed_in": "r²SCAN", "starting_structure": "a measured one from the Crystallography Open Database"}, "values": {"host_band_gap_eV": 2.23, "stable_charges": [1, -1], "transition_levels": [{"charges": "+1/-1", "above_valence_band_eV": 1.77, "below_conduction_band_eV": 0.46}]}, "ground_state": {"method": "r²SCAN", "program": "our DFT code", "energy_above_hull_meV_per_atom": 0, "magnetic_order": "none"}, "notes_on_the_results": {"notes": ["VASP then relaxed the perfect cell and three of the defect's structures in HSE06, on the same lattice. The perfect cell's atoms hardly moved. The valence-band top is the perfect cell's highest level, moved by r²SCAN's step from its k-point to the true top, and the gap of 2.2 eV is HSE06's by our DFT code.", "With r²SCAN, VASP also relaxed the states that are stable or nearly so in a larger supercell, of 144 atoms whose images lie 12.7 Å apart, and corrected them likewise. That changed their energies by −0.01 eV at +1, +0.01 eV at 0 and +0.04 eV at −1. HSE06 wasn't run in that cell, and its energies at those charges are given the same changes.", "As the Fermi level rises through the gap, the defect's charge goes from +1 to −1. (+1/−1) lies 1.77 eV above the valence-band top and 0.46 eV below the conduction-band bottom. It takes more than one electron at once (negative U), and there the charge 0 lies 0.42 eV higher by a hydrogen-like estimate.", "Counting from the valence-band top, the study from r²SCAN's energies, in the same gap, has (+1/−1) at 1.80 eV.", "At a charge of +1, it has 1 C at 1.11 Å. At a charge of −1, it has 4 Si at 1.82 Å.", "The defect's own relaxation in HSE06 gained 0.00 eV at +1, 0.00 eV at 0 and 0.00 eV at −1.", "From H₂ gas at 1000 K and 1 bar, whatever else that would form, H⁺ costs 1.29 eV with the Fermi level at the valence-band top.", "The remaining notes are on the crystal's structure and ground state.", "One structure of this formula that might lie lower, SiC (space group R3m, with 98 atoms in its primitive cell), went uncalculated, so the energy above the hull may be too low."]}, "run_times": {"this_property": ["Our DFT code, r²SCAN single point (2 atoms, 432 k-points): 3 s on 4 vCPUs (AMD EPYC).", "Our DFT code, HSE06 single point with band energies (2 atoms, 432 k-points, bands at 1 k-point): 4 s on 16 vCPUs (AMD EPYC).", "Our DFT code, r²SCAN single point with band energies (2 atoms, 10×10×10 k-mesh, bands at 4 k-points): 3 s on 4 vCPUs (AMD EPYC).", "Our DFT code, r²SCAN DFPT Γ-point phonons, permittivity and Born charges with their ground state (2 atoms, 432 k-points, 432-point k-mesh for the density and further k-points of its own for the field's response): 5 s on 4 vCPUs (AMD EPYC).", "pydefect, finite-size charge corrections, 15 runs: 2 s each on 4 vCPUs, summing to 30 s.", "Its runs, timed or not, include those on the perfect crystal, and the semilocal search for the defect's structures."]}}